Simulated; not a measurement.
{"formula": "Fe2As3S", "space_group": "Pm", "property": "Bader charges", "method": {"name": "r²SCAN, with Bader's analysis of the density", "program": "our DFT code", "known_error": "In our tests on over 100 crystals, our DFT code's and VASP's mean charges of an element differed by 0.01 e in the median, and by about 0.3 e at most, in perchlorates, where our DFT code's match a calculation with all the electrons."}, "notes": ["Sites are numbered by element in the order of the structure's list, and are given only where an element's atoms differ by 0.05 e or more.", "A Bader charge is not an oxidation state: in a salt it's usually smaller, and in an alloy it also counts how the atoms share the space.", "Our own script averages the atoms' charges, and gives any maximum of the density on a bond between two like atoms of a non-metal or metalloid to those atoms.", "Electrons between the atoms, as in an electride, count as an atom's unless the density has a maximum there.", "The remaining notes are on the crystal's structure and ground state.", "r²SCAN can give a metal moments that are too large, or that the real one lacks, and can choose the wrong order."], "structure": {"cell": {"a": 5.038, "b": 3.057, "c": 5.84, "beta": 91.27}, "sites": [["Fe", "1a", 0, 0, 0], ["Fe", "1b", 0.4765, 0.5, 0.4826], ["As", "1a", 0.1668, 0, 0.6281], ["As", "1a", 0.7989, 0, 0.3564], ["As", "1b", 0.6709, 0.5, 0.8546], ["S", "1b", 0.2989, 0.5, 0.1247]], "relaxed_in": "r²SCAN", "starting_structure": "a calculated one from the Open Quantum Materials Database"}, "values": {"mean_charges_e": {"Fe": 0.47, "As": -0.11, "S": -0.6}, "charges_of_unlike_sites_e": {"Fe1": 0.52, "Fe2": 0.41, "As1": -0.17, "As2": -0.15, "As3": -0.02}, "mean_basin_volumes_Å3": {"Fe": 10.3, "As": 17.4, "S": 17.0}}, "ground_state": {"method": "r²SCAN", "program": "our DFT code", "energy_above_hull_meV_per_atom": 26, "magnetic_order": "ferrimagnetic"}, "run_times": {"this_property": ["Our DFT code, r²SCAN single point with Bader charges (6 atoms, 1,000 k-points, spin-polarised): 68 s on 16 vCPUs (AMD EPYC)."]}}